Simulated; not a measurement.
{"reaction": "MgCpI → MgCp + I", "what": "Loss of I from (cyclopentadienyl)iodomagnesium as a radical, in the gas", "ligands": {"Cp": "cyclopentadienyl"}, "about": "Each species is calculated as one uncharged molecule in vacuum, in its lowest form found, whatever its form in a real solid, liquid or vapour. Molecules are chosen to fill series, and some have never been made.", "series": ["Loss of X from MgCpX as a radical, in the gas", "Loss of I from MgIZ as a radical, in the gas"], "method": {"program": "The DFT code, in Gaussian basis sets, with all electrons and scalar relativity (X2C).", "structures": "Shapes, conformers and spins were searched with the learned potential OrbMol-v2. The lowest few of each spin were then relaxed in PBE0-D3(BJ), which also gave the harmonic vibrations. That used x2c-TZVPPall on C and H, and the energies' basis on other atoms.", "energies": "Single points on those structures, each with a search for lower electronic states, in x2c-TZVPPall (quadruple zeta from K on) with added diffuse functions, and with no counterpoise correction. Open shells are unrestricted, and so is a singlet where that lowers it. Each species has the spin that is lowest in ωB97M-V, which is the main method. ωB97M(2) is a double hybrid.", "CCSD(T)": "On restricted Hartree–Fock orbitals, in x2c-TZVPPall, plus MP2's change on going to x2c-QZVPPall with added diffuse functions. Hf to Hg instead have cc-pwCVTZ-PP and cc-pwCVQZ-PP, with core potentials. The valence is correlated, with any shells just under it, and the rest is frozen. It isn't extrapolated to a complete basis.", "thermal_terms": "An ideal gas at 1 bar, of rigid rotors with PBE0-D3(BJ)'s unscaled harmonic vibrations. The entropy of modes under about 100 cm⁻¹ is damped by Grimme's formula. Only one conformer counts, so entropies and free energies of floppy molecules are rough. All the methods share these terms, and the spin–orbit shift.", "charges_and_bond_orders": "Intrinsic charges and spin populations come from the DFT code's own form of intrinsic atomic orbitals, and bond orders are Wiberg–Mayer indices in similar orbitals.", "spin_orbit_coupling": "Its shift is that of self-consistent two-component PBE0, in a triple-zeta basis with spin–orbit core potentials on heavy atoms. A light degenerate radical has its first-order lowering instead, and a free F, Cl or Br atom has its hydride's shift plus that lowering (an atom's from the DFT code's built-in PBE atom)."}, "check_against_measurements": "This reaction counts as unchecked, as the check had too few cases like it. On 36 measured main-group bond enthalpies (nearly all to H, halogens or alkyls, and none of them to Ga or In), ωB97M-V is off by a mean of 10 kJ/mol (3.1%), and passes the marks that were set beforehand.", "check_of_the_search": "Of 139 random reactions that were searched again, with 2.5 times the effort and other random starts, 0 of 263 species and 2 of 32 saddles came out over 4 kJ/mol lower. The largest fall in a barrier was 41 kJ/mol (13%). The reaction enthalpies moved by a mean of 0.1 kJ/mol (0.04%). That leaves out 1 whose repeat hadn't ended.", "products_less_reactants": {"enthalpy_at_298_K_kJ_per_mol": {"ωB97M-V": 342.7, "PBE0-D3(BJ)": 336.2, "r²SCAN-D4": 336.6, "ωB97M(2)": 335.8, "CCSD(T)": 341.6}, "agreement": "The 5 values agree on its sign. They span 7 kJ/mol, or 2% of ωB97M-V's.", "its_parts_kJ_per_mol": {"ωB97M-V electronic energy": 377.0, "spin–orbit shift": -32.1, "PBE0-D3(BJ) zero-point energy": -3.3, "heating to 298 K": 1.0}, "PBE0-D3(BJ)_entropy_at_298_K_J_per_mol_K": 124, "ωB97M-V_Gibbs_energy_at_1_bar_kJ_per_mol": {"298 K": 306, "500 K": 279, "700 K": 252}, "D3(BJ)_dispersion's_part_of_PBE0's_value_kJ_per_mol": 6.8}, "the_broken_bond_in_PBE0-D3(BJ)": {"ligand": "I", "distances_Å": {"Mg–I": 2.549}, "bond_order": 0.54, "relaxed_force_constant_N_per_m": 133, "ligand's_intrinsic_charge_e": -0.7, "ligand's_Bader_charge_e": -0.82, "electronic_energy_to_part_the_unrelaxed_fragments_kJ_per_mol": 372, "their_relaxation_afterwards_kJ_per_mol": {"the rest": -2, "the ligand": 0}}, "ceilings_on_the_rate": {"method": "A rough ceiling, as no path was searched: the equilibrium constant, times the rate at which the two products would rejoin if every collision of hard spheres 5 Å across did so, and at most kT/h. A barrier to rejoining, a change of spin or the need to line up makes the real rate lower, perhaps by powers of ten. It's the forward rate alone, in the high-pressure limit, so a small molecule at a reactor's pressure can be far slower, and a surface far faster. The rates aren't checked against measurements, and an error of 10 kJ/mol changes one 8-fold at 300 °C. The methods share their entropies, whose error can be tenfold too, and isn't in the spread.", "200 °C": {"log10_of_the_rate_per_s": {"ωB97M-V": -21.5, "PBE0-D3(BJ)": -20.8, "r²SCAN-D4": -20.8, "ωB97M(2)": -20.7, "CCSD(T)": -21.4}, "spread_across_methods_in_powers_of_ten": 0.8, "in_ωB97M-V": {"set_by": "the products' parting", "ΔH_kJ_per_mol": 342, "log10_of_the_prefactor_of_exp(−ΔH/RT)_per_s": 16.3}}, "300 °C": {"log10_of_the_rate_per_s": {"ωB97M-V": -14.9, "PBE0-D3(BJ)": -14.3, "r²SCAN-D4": -14.3, "ωB97M(2)": -14.2, "CCSD(T)": -14.8}, "spread_across_methods_in_powers_of_ten": 0.6, "in_ωB97M-V": {"set_by": "the products' parting", "ΔH_kJ_per_mol": 342, "log10_of_the_prefactor_of_exp(−ΔH/RT)_per_s": 16.3}}, "400 °C": {"log10_of_the_rate_per_s": {"ωB97M-V": -10.2, "PBE0-D3(BJ)": -9.7, "r²SCAN-D4": -9.7, "ωB97M(2)": -9.7, "CCSD(T)": -10.1}, "spread_across_methods_in_powers_of_ten": 0.5, "in_ωB97M-V": {"set_by": "the products' parting", "ΔH_kJ_per_mol": 342, "log10_of_the_prefactor_of_exp(−ΔH/RT)_per_s": 16.3}}}, "species": [{"species": "MgCpI", "name": "(cyclopentadienyl)iodomagnesium", "formula": "C5H5IMg", "spin": "singlet", "starts_relaxed": {"by the learned potential": 24, "by DFT, until clearly higher": 1}, "in_PBE0-D3(BJ)": {"bonds_to_the_centre": [{"ligand": "Cp", "count": 1, "binds": "by 5 of its 5 possible donor atoms", "distances_Å": {"Mg–C": [2.293, 2.293, 2.294, 2.294, 2.294]}, "sum_of_those_bonds'_orders": 0.29, "ligand's_intrinsic_charge_e": -0.91}, {"ligand": "I", "count": 1, "distances_Å": {"Mg–I": 2.549}, "bond_order": 0.54, "relaxed_force_constant_N_per_m": 133, "ligand's_intrinsic_charge_e": -0.7}], "angles_degrees": {"Cp–Mg–I": [180]}, "centre's_charge_e": {"intrinsic": 1.6, "Bader": 1.65}, "dipole_moment_D": 2.89, "highest_filled_level_eV": -7.13, "orbital_gap_eV": 6.22, "zero_point_energy_kJ_per_mol": 222.7, "entropy_at_298_K_J_per_mol_K": 351, "strongest_harmonic_infrared_bands_[cm⁻¹,km/mol]": [[278, 4], [497, 106], [810, 279], [1033, 45], [1151, 8]], "atoms_Å": "Mg 0.000 0.000 0.000; C -0.253 -0.734 -2.157; C -0.988 0.468 -2.015; C -2.016 0.243 -1.068; C -1.916 -1.098 -0.624; C -0.826 -1.702 -1.297; H 0.584 -0.891 -2.822; H -0.810 1.388 -2.552; H -2.759 0.961 -0.754; H -2.569 -1.581 0.087; H -0.503 -2.726 -1.190; I 1.579 0.740 1.860"}}, {"species": "MgCp", "name": "(cyclopentadienyl)magnesium", "formula": "C5H5Mg", "spin": "doublet", "⟨S²⟩_in_ωB97M-V": 0.75, "starts_relaxed": {"by the learned potential": 24, "by DFT, until clearly higher": 1}, "in_PBE0-D3(BJ)": {"bonds_to_the_centre": [{"ligand": "Cp", "count": 1, "binds": "by 5 of its 5 possible donor atoms", "distances_Å": {"Mg–C": [2.349, 2.349, 2.351, 2.352, 2.353]}, "sum_of_those_bonds'_orders": 0.27, "ligand's_intrinsic_charge_e": -0.94}], "centre's_charge_e": {"intrinsic": 0.94, "Bader": 0.89}, "centre's_intrinsic_spin_population": 0.94, "dipole_moment_D": 0.46, "highest_filled_level_eV": -4.89, "orbital_gap_eV": 2.96, "zero_point_energy_kJ_per_mol": 219.4, "entropy_at_298_K_J_per_mol_K": 295, "strongest_harmonic_infrared_bands_[cm⁻¹,km/mol]": [[383, 48], [802, 247], [1033, 30], [1156, 8], [1470, 5]], "atoms_Å": "Mg 0.000 0.000 0.000; C -0.815 2.184 -0.316; C 0.221 2.251 0.643; C 1.426 1.867 0.013; C 1.135 1.562 -1.337; C -0.250 1.758 -1.540; H -1.852 2.436 -0.150; H 0.114 2.563 1.672; H 2.402 1.834 0.474; H 1.850 1.255 -2.087; H -0.779 1.628 -2.472"}}, {"species": "I", "name": "iodine atom", "formula": "I", "smiles": "[I]", "spin": "doublet", "⟨S²⟩_in_ωB97M-V": 0.753}], "run_times": ["search over shapes, conformers and spins, with the learned potential OrbMol-v2, 2 runs (11 to 12 atoms): 19 to 37 s each on 4 vCPUs (AMD EPYC).", "PBE0-D3(BJ) relaxations and vibrations, in the DFT code (12 atoms): 128 s on 8 vCPUs (AMD EPYC).", "single points in four functionals, with PBE0's charges and bond orders, in the DFT code (12 atoms): 91 s on 8 vCPUs (AMD EPYC).", "PBE0-D3(BJ) relaxations and vibrations, in the DFT code, 2 runs (1 to 11 atoms): 6 to 46 s each on 4 vCPUs (AMD EPYC).", "single points in four functionals, with PBE0's charges and bond orders, in the DFT code, 2 runs (1 to 11 atoms): 7 to 67 s each on 4 vCPUs (AMD EPYC).", "PBE0 single points without and with spin–orbit coupling, in the DFT code, 3 runs (1 to 12 atoms): 4 to 69 s each on 4 vCPUs (AMD EPYC).", "CCSD(T) in a triple-zeta basis, and MP2 in a quadruple-zeta one, in the DFT code, 2 runs (11 to 12 atoms): 84 to 129 s each on 16 vCPUs (AMD EPYC).", "CCSD(T) in a triple-zeta basis, and MP2 in a quadruple-zeta one, in the DFT code (1 atoms): 5 s on 4 vCPUs (AMD EPYC).", "PBE0-D3(BJ) single points of the two unrelaxed fragments, in the DFT code (11 atoms): 9 s on 4 vCPUs (AMD EPYC)."]}